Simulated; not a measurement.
{"formula": "KScHBP2O9", "space_group": "P-1", "property": "large polarons", "method": {"name": "r²SCAN, by Fröhlich's model and Feynman's solution of it, from the band masses, the Born charges and the vibrations at Γ", "program": "dft", "known_error": "In our tests on six simple semiconductors and halides, the electrons' coupling lay within 20% of the value that follows from measurements in five (listed by Devreese, arXiv:cond-mat/0004497) and was half of it in CuCl (whose measured phonon we took from memory), and holes, edges of d or f bands and compounds of Pb, Bi or Po weren't tested."}, "notes": ["Masses are in electron masses, at the polar phonons' energy from each band edge, and α is the Fröhlich coupling. The model leaves out short-range forces, which can trap a carrier whatever its α.", "Here k is in the reciprocal vectors of the cell that is given.", "The remaining notes are on the crystal's structure and ground state.", "The gap in r²SCAN is typically 20 to 30% too narrow, by our tests."], "structure": {"cell": {"a": 5.277, "b": 8.327, "c": 8.33, "alpha": 88.69, "beta": 79.77, "gamma": 86.8}, "sites": [["K", "2i", 0.2208, 0.3205, 0.119], ["Sc", "2i", 0.2201, 0.8027, 0.1983], ["H", "2i", 0.0911, 0.8741, 0.5222], ["B", "2i", 0.3909, 0.7289, 0.5613], ["P", "2i", 0.2868, 0.9427, 0.8068], ["P", "2i", 0.3073, 0.426, 0.7015], ["O", "2i", 0.0384, 0.998, 0.7445], ["O", "2i", 0.0614, 0.3646, 0.8], ["O", "2i", 0.2202, 0.8043, 0.4568], ["O", "2i", 0.2212, 0.8264, 0.952], ["O", "2i", 0.2432, 0.6059, 0.6647], ["O", "2i", 0.3732, 0.3387, 0.5353], ["O", "2i", 0.437, 0.0812, 0.8475], ["O", "2i", 0.4691, 0.8467, 0.6679], ["O", "2i", 0.4677, 0.5921, 0.2063]], "relaxed_in": "r²SCAN", "starting_structure": "a measured one from the Crystallography Open Database"}, "values": {"electron_frohlich_coupling": 13.9, "electron_polaron_binding_meV": null, "electron_polaron_mass_m_e": null, "hole_frohlich_coupling": 8.83, "hole_polaron_binding_meV": null, "hole_polaron_mass_m_e": null, "mean_longitudinal_polar_phonon_meV": 73}, "ground_state": {"method": "r²SCAN", "program": "dft", "energy_above_hull_meV_per_atom": 0, "magnetic_order": "none"}, "notes_on_the_results": {"notes": ["ε∞ is 2.64 and ε₀ is 6.91, and 1/ε∞ − 1/ε₀, as a mean over directions, is 0.234. The longitudinal polar modes that screen most lie between 20 and 152 meV. One mean stands for them only roughly.", "Electrons, at a point near k = (0.27, −0.24, 0.02): the conductivity mass is 15, and α uses ⟨√m⟩² = 17. Summed over the polar modes, α is 13.92, and with a mean phonon of 73 meV the length √(ħ/2mω) is 1.8 Å. The polaron is bound by 1700 meV, and its mass is 11000. By direction and band, the masses run from about 10 to 35 or more, so one mass stands for them only roughly. The polaron's binding and mass count as no value, since so strongly coupled a carrier may well trap itself and hop, which a large polaron's model doesn't describe.", "Holes, at the zone-boundary point k = (0, 0.5, 0): the conductivity mass is 6.0, and α uses ⟨√m⟩² = 6.6. Summed over the polar modes, α is 8.83, and with a mean phonon of 72 meV the length √(ħ/2mω) is 2.8 Å. The polaron is bound by 808 meV, and its mass is 530. By direction and band, the masses run from about 4.0 to 12 or more, so one mass stands for them only roughly. The polaron's binding and mass count as no value, since so strongly coupled a carrier may well trap itself and hop, which a large polaron's model doesn't describe."]}, "run_times": {"this_property": ["r²SCAN DFPT Γ-point phonons, permittivity and Born charges with their ground state (30 atoms, 32 k-points, further k-points of its own for the field's response): 97 s on 16 vCPUs (Intel Xeon).", "r²SCAN single point with band energies, 4 runs (30 atoms, 32 k-points): from 14 s (bands at 15 k-points) to 43 s (bands at 392 k-points) on 16 vCPUs (Intel Xeon), summing to 91 s.", "Together these used 50 vCPU-minutes."]}}